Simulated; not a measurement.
{"formula": "SrVP", "space_group": "P4/nmm", "property": "relaxed structure and formation energy", "method": {"name": "r²SCAN+rVV10", "program": "dft", "known_error": "On layered crystals in our tests, it missed measured formation enthalpies by 0.08 eV per atom and volumes by 1.9% on average. Its competing phases and elements may have used any of our builds. Put on one zero, their energies agreed within 0.13 meV per atom in nine of ten, but about one magnetic run in fifty ended in another state."}, "notes": ["A learned potential took the relaxation's first steps, and DFT finished it. No distortion of lower symmetry was looked for, except any that an order of spins or orbitals brings, so the crystal may be unstable against one.", "The hull is built from a list of measured and predicted phases of these elements, in the same method. Most of those were relaxed by a learned potential and then loosely by DFT, which in a few left the potential's cell as it was.", "In our tests the cohesive energies of 22 transition metals missed by 0.4 eV per atom on average, and a compound carries its elements' errors in proportion.", "The states at the Fermi level are averaged over about 0.1 eV.", "Our list of phases has no other structure of this formula, so none was compared."], "caution": "Some of these results are doubtful; see the notes after them.", "structure": {"origin_choice": 2, "cell": {"a": 3.79, "c": 9.915}, "sites": [["Sr", "2c", 0.25, 0.25, 0.3045], ["V", "2a", 0.75, 0.25, 0], ["P", "2c", 0.25, 0.25, 0.8454]], "relaxed_in": "r²SCAN+rVV10", "before_relaxation": {"source": "a calculated one from the Alexandria database", "space_group": "P4/nmm", "origin_choice": 2, "cell": {"a": 3.764, "c": 9.961}, "sites": [["Sr", "2c", 0.25, 0.25, 0.3059], ["V", "2a", 0.75, 0.25, 0], ["P", "2c", 0.25, 0.25, 0.8432]]}}, "values": {"formation_energy_eV_per_atom": -0.937, "energy_above_hull_meV_per_atom": 103, "cohesive_energy_eV_per_atom": 4.41, "band_gap_eV": 0.0, "states_at_fermi_level_per_eV_per_atom": 0.2, "unenhanced_sommerfeld_coefficient_mJ_per_K2_per_mol_of_atoms": 0.47, "density_g_per_cm3": 3.95, "volume_Å3_per_atom": 23.74, "magnetic_order": "antiferromagnetic", "kind_of_order_is_decided_in_this_method": true, "net_moment_μB_per_formula_unit": 0.0, "dimensions_of_bonding": 2, "is_polar": false, "nearest_neighbours_Å": {"V–P": 2.44, "Sr–P": 3.06}, "neighbours": {"Sr": "4 P at 3.06 Å [SrP₄, all to one side, with angles of 76 and 122°]", "V": "4 P at 2.44 Å and 4 V at 2.68 Å [VP₄ tetrahedron, angles 102 to 113°]", "P": "4 V at 2.44 Å and 4 Sr at 3.06 Å"}, "shortest_distances_of_other_pairs_Å": {"Sr–V": 3.56, "Sr–Sr": 3.79}, "lowest_mixture_of_other_formulas": [{"formula": "Sr3P2", "space_group": "I-42d", "share_of_atoms": 0.556, "formation_energy_eV_per_atom": -1.271, "structure_is_from": "the Materials Project"}, {"formula": "V3P", "space_group": "P4_2/n", "share_of_atoms": 0.444, "formation_energy_eV_per_atom": -0.75, "structure_is_from": "the Materials Project"}], "energy_above_that_mixture_meV_per_atom": 103}, "notes_on_the_results": {"notes": ["Through its 4 P, Sr shares edges with 4 Sr and 4 V, and corners with 4 Sr (Sr–P–Sr 122°) and 8 V. Through its 4 P, V shares edges with 4 Sr and 4 V, and corners with 8 Sr and 4 V (V–P–V 102°).", "The strongest bonds, judged by their lengths, form layers, and the shortest contact between those is Sr–Sr at 4.71 Å.", "The formation energy is relative to fcc Sr (ferromagnetic in r²SCAN+rVV10, unlike the real metal; the moments lower that metal by about 8 meV per Sr atom), bcc V and black P (measured enthalpies usually start from red P or else from white P, which lies higher).", "Only some starts reach its moments, and DFT often gives such a metal moments that the real one lacks, so this one's may not be real.", "It has no gap, as the valence and conduction bands overlap, by at least 0.42 eV."]}, "run_times": {"relaxation_and_ground_state": ["The learned potential PET-OMat, first guess at the structure, which DFT may not use (6 atoms): 6 s on 4 vCPUs (Intel Xeon).", "r²SCAN+rVV10 single point, 11 runs (6 atoms): from 7 s (384 k-points, light settings) to 21 s (324 k-points, spin-polarised, light settings) on 4 vCPUs (Intel Xeon), summing to 2.2 min.", "r²SCAN+rVV10 single point, 7 runs (spin-polarised, light settings): from 6 s (12 atoms, 162 k-points) to 17 s (12 atoms, 192 k-points) on 16 vCPUs, summing to 79 s.", "r²SCAN+rVV10 relaxation, 2 runs (6 atoms, 7 steps): 18 s (256 k-points) and 19 s (294 k-points) on 4 vCPUs (Intel Xeon).", "r²SCAN+rVV10 relaxation, 7 runs: from 11 s (6 atoms, 294 k-points, spin-polarised, 7 steps) to 86 s (24 atoms, 98 k-points, spin-polarised, 7 steps) on 16 vCPUs, summing to 4.3 min.", "r²SCAN+rVV10 single point with band energies, 4 runs (6 atoms, 784 k-points, spin-polarised): from 10 s to 24 s (both of those: bands at 21 k-points) on 16 vCPUs, summing to 65 s.", "Together these used 2.0 vCPU-hours."]}}